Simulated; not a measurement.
{"formula": "FeNb2Se4", "space_group": "C2/m", "property": "band gap", "method": {"name": "HSE06, without phonons or spin–orbit coupling", "program": "dft", "known_error": "In our tests HSE06 left no gap in two magnets that are measured to have one of about 1 eV or more."}, "notes": ["The calculation keeps the crystal's symmetry, so it could miss a gap that needs orbitals or charges to order, or atoms to pair.", "Spin–orbit coupling, which is left out, can open a gap in a partly filled 4d or 5d shell.", "The remaining notes are on the crystal's structure and ground state.", "Without a U, r²SCAN can turn an insulating sulfide or selenide with moments into a metal, as r²SCAN did GaV₄S₈ in our tests, though most such metals had no gap in HSE06 either.", "r²SCAN can give a metal moments that are too large, or that the real one lacks, and can choose the wrong order.", "r²SCAN puts the magnetic metals Cr, Fe and Co too low in energy beside many of their compounds, so this crystal's energy above the hull may be too high."], "structure": {"cell": {"a": 13.887, "b": 3.508, "c": 6.327, "beta": 116.1}, "sites": [["Fe", "2a", 0, 0, 0], ["Nb", "4i", 0.2554, 0, 0.3161], ["Se", "4i", 0.1026, 0, 0.4428], ["Se", "4i", 0.3627, 0, 0.0251]], "relaxed_in": "r²SCAN", "starting_structure": "a calculated one from the Alexandria database"}, "values": {"band_gap_eV": 0.0}, "ground_state": {"method": "r²SCAN", "program": "dft", "energy_above_hull_meV_per_atom": 62, "band_gap_eV": 0.0, "magnetic_order": "antiferromagnetic"}, "run_times": {"this_property": ["HSE06 single point with band energies, 2 runs (14 atoms, 54 k-points, bands at 12 k-points, spin-polarised): 91 to 93 s each on 16 vCPUs (AMD EPYC).", "PBEsol+U single point, 2 runs (14 atoms, 10 k-points, spin-polarised): 7 to 10 s each on 4 vCPUs (AMD EPYC).", "PBEsol+U search for the lowest filling of the orbitals (14 atoms, 10 k-points, spin-polarised, light settings): 2.0 min on 4 vCPUs (AMD EPYC).", "Together these used 58 vCPU-minutes."]}}